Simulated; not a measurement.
{"formula": "La2NiPd3Al2", "space_group": "P3m1", "property": "plasma frequency and Fermi velocity", "method": {"name": "r²SCAN", "program": "The DFT code and BoltzTraP2 26.3.1", "known_error": "In our tests on 28 metals, its plasma frequencies missed the measured ones by 13% in the median and were mostly too high, most of all in the magnets Fe and FeSn, at 1.7 and 2.6 times the measured."}, "notes": ["BoltzTraP2 interpolated the bands from 1014 irreducible k-points. The sums over the Fermi surface are at 300 K, without spin–orbit coupling. The plasma frequency is Drude's, unscreened. All electrons are taken to have one mean free path λ, which isn't calculated. Correlations that make electrons heavier are left out."], "values": {"plasma_frequency_eV": 4.59, "rms_fermi_velocity_1e5_m_per_s": 5.48, "resistivity_times_mean_free_path_1e-16_ohm_m2": 13.5, "lowest_plasma_frequency_eV": 3.49, "highest_plasma_frequency_eV": 5.05, "resistivity_times_mean_free_path_along_best_axis_1e-16_ohm_m2": 11.7, "resistivity_times_mean_free_path_along_worst_axis_1e-16_ohm_m2": 19.6}, "structure": {"cell": {"a": 4.356, "c": 9.878}, "sites": [["La", "1a", 0, 0, 0], ["La", "1b", "1/3", "2/3", 0.4868], ["Ni", "1a", 0, 0, 0.2935], ["Pd", "1a", 0, 0, 0.6805], ["Pd", "1b", "1/3", "2/3", 0.1857], ["Pd", "1b", "1/3", "2/3", 0.8087], ["Al", "1c", "2/3", "1/3", 0.2507], ["Al", "1c", "2/3", "1/3", 0.7437]], "relaxed_in": "r²SCAN", "starting_structure": "a calculated one from the Open Quantum Materials Database"}, "ground_state": {"method": "r²SCAN", "program": "dft", "energy_above_hull_meV_per_atom": 46, "magnetic_order": "none"}, "notes_on_the_results": {"notes": ["The plasma frequency is 5.05 eV in the ab plane and 3.49 along c, with a root mean square of 4.59. On their own k-mesh, these sums have 0.55 states per eV and atom at the Fermi level.", "The resistivity times λ is 11.7 × 10⁻¹⁶ Ω m² in the ab plane and 19.6 along c, with a harmonic mean of 13.5."]}, "run_times": {"this_property": ["r²SCAN single point with band energies (8 atoms, 324 k-points, bands at 60 k-points): 25 s on 4 vCPUs (AMD EPYC).", "r²SCAN single point with band energies, 6 runs (8 atoms, 324 k-points): from 8 s (bands at 165 k-points) to 31 s (bands at 1,014 k-points) on 16 vCPUs (AMD EPYC), summing to 1.9 min.", "BoltzTraP2, band interpolation and Boltzmann transport, 4 runs (8 atoms, 6 bands): from 5 s (60 irreducible k-points) to 11 s (1,014 irreducible k-points) on 4 vCPUs (AMD EPYC), summing to 27 s.", "Together these used 33 vCPU-minutes."]}}